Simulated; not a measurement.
{"property": "adsorption energy", "adsorbate": "F", "adsorbate_name": "fluorine atom", "adsorbate_formula": "F", "surface": "Pt(111), with a quarter layer of O in fcc hollows (2×2)", "series": ["Adsorption of single atoms on Pt(111), with a quarter layer of O in fcc hollows (2×2), changing the element", "Adsorption of the radicals CH3, NH2, OH and F on Pt(111), with a quarter layer of O in fcc hollows (2×2), changing the element", "Adsorption of F on metals with adsorbed O, changing the metal, with its usual cover of O"], "definition": "The energy of the slab with one adsorbate, less those of the relaxed clean slab and the free adsorbate, so that a negative one means binding. It has no zero-point, thermal or spin–orbit term.", "method": "Plane-wave PAW DFT, with a dipole correction and Gaussian smearing of 0.2 eV, extrapolated to none. r²SCAN+rVV10 relaxed the slabs at a cutoff of 570 eV with a shifted 2×2 mesh, and their energies are single points with a Γ-centred 3×3 mesh. rev-vdW-DF2, vdW-DF2 and RPBE each relaxed the lowest structure and its references again, with no search of its own (so a looser form may be lower in it) and with the slab scaled to its own lattice, at 510 eV (570 for vdW-DF2). The free adsorbate is in a box, at Γ with 0.01 eV of smearing. The DFT code's cutoffs are the middle of a smooth edge, and its single points have its search for lower electronic states. The slab's runs have no spin, and that with the adsorbate was tested for a magnetic state.", "slab": "The slab was cut from the bulk crystal, with 4 atomic layers. The lowest 2 are held at the bulk's places. Its cell has 64 Pt and 4 O, and one adsorbate on one side, which is 0.94 per nm².", "search": "The learned potential PET-MAD with D3 and another learned potential proposed poses from 128 starts and 8 further moves. DFT took a few steps in 10 trials, and went on to relax 4. The search didn't look for reactions with the surface or for sites beneath it, which may lie lower. Starts were put in contact, so a barrier may lie between the gas and a structure here.", "known_errors": "This sort of face wasn't checked against measurements. On others r²SCAN+rVV10 mostly bound small adsorbates too strongly, with mean errors of 23% for atoms, radicals and CO on bare metals, 31% for other molecules there and 41% on bare conducting compounds. Against the RPA on its own structures, on Cu, Ru, Mo and TiN, r²SCAN+rVV10 bound molecules more strongly by 0.42 eV on average (44%, in 38 cases), and atoms and radicals by 0.45 eV (12%, in 17). rev-vdW-DF2 did so by 21% and 13%. In 70 random cases, two searches that were at least as thorough as this one differed by over 0.05 eV in five (by up to 1.2 eV, or about 50%), and in a sixth only one of them found a minimum with the molecule whole. So a lower structure is missed in a few per cent or more. In 25 cases, 1.3 to 2 times the area moved the energy by 0.02 eV on average (1%), and 0.19 at most. On ten metallic faces two more held layers moved CO's and O's energies by 0.06 eV on average (2%), and by 0.13 at most.", "doubts": ["Some of these results are doubtful; see the notes after them."], "adsorption_energy_eV": {"r²SCAN+rVV10": -3.01, "rev-vdW-DF2": -3.15, "vdW-DF2": -2.9, "RPBE": -2.7}, "agreement": "The 4 functionals agree on the sign. They span 0.45 eV, or 15% of r²SCAN+rVV10's value.", "the_same_from_half_of_F2_eV": {"r²SCAN+rVV10": -2.15, "rev-vdW-DF2": -1.97, "vdW-DF2": -1.99, "RPBE": -1.72}, "in_r²SCAN+rVV10": {"geometry": {"about": "A bond here is a distance within 0.4 Å of the sum of two covalent radii, or 0.3 Å with H.", "binding": "It is bonded to 1 Pt of the surface.", "bonds_to_the_surface": {"adsorbate F to surface Pt": {"ang": [1.96], "bond_index_ICOBI": [0.41]}}, "height_of_its_lowest_F_over_the_outermost_O_ang": 0.75, "largest_move_in_the_slab_but_for_H_ang": {"Pt": 0.05}, "shortest_distance_to_its_periodic_images_ang": 11.1}, "parts_of_the_energy_eV": {"straining_the_slab": 0.02, "joining_the_two_in_those_shapes": -3.03}, "rVV10's_term_within_the_whole_eV": -0.1, "bader_charges_e": {"net_on_the_adsorbate's_atoms": -0.57, "at_its_closest_bonds_before_and_after": {"surface Pt": [-0.06, 0.3]}}, "work_function_clean_and_covered_eV": [5.89, 6.31], "d_band_centre_of_the_clean_site_from_the_fermi_level_eV": {"Pt": -2.42}, "moments_muB": {"free_adsorbate": 1.0, "clean_slab": 0.0, "slab_with_the_adsorbate": 0.0, "of_which_on_the_adsorbate_by_hirshfeld": 0.0}, "vibrations": {"about": "Harmonic and unscaled. The slab is fixed. Modes against the surface are rough, and those under 100 cm⁻¹ aren't listed.", "adsorbed_per_cm": [506, 108, 108], "change_of_zero_point_energy_on_adsorption_eV": 0.04}, "other_relaxed_structures": [{"binding": "It is bonded to 1 Pt of the surface.", "closest_bonds": ["adsorbate F to surface Pt (which had 1 O among its neighbours), 1.98 Å"], "energy_from_the_same_zero_eV": -2.38}], "structure": {"about": "In Å, from the slab's nearest atom, with z along the outward normal.", "cell_ang": [[11.102, 0.0, 0.0], [-5.551, 9.615, 0.0], [0.0, 0.0, 25.0]], "adsorbate": ["F 0.01 -0.01 1.96"], "nearest_atoms_of_the_slab": ["Pt 0.00 0.00 0.00", "O 2.78 1.60 1.20", "O 0.00 -3.21 1.20", "O -2.77 1.60 1.20", "Pt 1.44 -2.38 0.08", "Pt 2.79 -0.06 0.07", "Pt -1.45 -2.39 0.06", "Pt 1.34 2.45 0.06", "Pt -2.79 -0.06 0.08", "Pt -1.34 2.45 0.08"]}}, "as_the_other_functionals_relaxed_it": {"rev-vdW-DF2": {"lattice_longer_by_percent": 0.7, "bond_from_its_F_to_Pt_ang": 1.98}, "vdW-DF2": {"lattice_longer_by_percent": 4.9, "bond_from_its_F_to_Pt_ang": 2.02}, "RPBE": {"lattice_longer_by_percent": 1.7, "bond_from_its_F_to_Pt_ang": 2.0}}, "orbital_levels_from_the_vacuum_eV": {"about": "An empty level within 1.2 eV of the vacuum is left out.", "r²SCAN+rVV10": {"free_adsorbate": {"highest_filled": -10.74, "lowest_empty": -8.07}}}, "notes_on_the_results": {"doubts": ["In r²SCAN+rVV10, the DFT code gave the warning unconfirmed_nonmagnetic_state for the slab with the adsorbate."]}, "runs_below": "They are those on the slab with its adsorbate, and any that ran out of memory. The references' had like inputs, and are left out with their warnings. The first steps were stopped after six on purpose, which the DFT code can call a failure.", "run_times": ["relaxations with a learned potential, and not DFT (69 atoms): 5 s on one shared H100.", "search for poses with the learned potential PET-MAD-S 1.6.0 and D3 (69 atoms): 377 s on 16 vCPUs (AMD EPYC).", "r²SCAN+rVV10 first steps from several poses in the DFT code, 3 runs (69 atoms): 471 to 1,315 s each on 8 vCPUs (AMD EPYC).", "r²SCAN+rVV10 relaxation, 3 runs (69 atoms): 211 to 714 s each on 8 vCPUs (AMD EPYC).", "r²SCAN+rVV10 forces at displaced structures, for vibrations, in the DFT code (69 atoms): 543 s on 8 vCPUs (AMD EPYC).", "r²SCAN+rVV10 single point (69 atoms): 3,321 s on 16 vCPUs (AMD EPYC).", "r²SCAN+rVV10 single point (69 atoms): 309 s on 8 vCPUs (AMD EPYC).", "rev-vdW-DF2 relaxation (69 atoms): 97 s on 8 vCPUs (AMD EPYC).", "rev-vdW-DF2 single point (69 atoms): 106 s on 8 vCPUs (AMD EPYC).", "vdW-DF2 relaxation (69 atoms): 167 s on 8 vCPUs (AMD EPYC).", "vdW-DF2 single point (69 atoms): 117 s on 8 vCPUs (AMD EPYC).", "RPBE relaxation (69 atoms): 138 s on 8 vCPUs (AMD EPYC).", "RPBE single point (69 atoms): 178 s on 8 vCPUs (AMD EPYC)."]}